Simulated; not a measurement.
{"formula": "Y4Ni2Pd", "space_group": "I-42d", "property": "plasma frequency and Fermi velocity", "method": {"name": "r²SCAN", "program": "The DFT code and BoltzTraP2 26.3.1", "known_error": "In our tests on 28 metals, its plasma frequencies missed the measured ones by 13% in the median and were mostly too high, most of all in the magnets Fe and FeSn, at 1.7 and 2.6 times the measured."}, "notes": ["BoltzTraP2 interpolated the bands from 434 irreducible k-points. The sums over the Fermi surface are at 300 K, without spin–orbit coupling. The plasma frequency is Drude's, unscreened. All electrons are taken to have one mean free path λ, which isn't calculated. Correlations that make electrons heavier are left out."], "structure": {"cell": {"a": 8.665, "c": 8.437}, "sites": [["Y", "16e", 0.0591, 0.1876, 0.3215], ["Ni", "8d", 0.3775, 0.25, 0.125], ["Pd", "4a", 0, 0, 0]], "relaxed_in": "r²SCAN", "starting_structure": "a calculated one from the Alexandria database"}, "values": {"plasma_frequency_eV": 1.79, "rms_fermi_velocity_1e5_m_per_s": 2.29, "resistivity_times_mean_free_path_1e-16_ohm_m2": 39.4, "lowest_plasma_frequency_eV": 1.7, "highest_plasma_frequency_eV": 1.94, "resistivity_times_mean_free_path_along_best_axis_1e-16_ohm_m2": 38.6, "resistivity_times_mean_free_path_along_worst_axis_1e-16_ohm_m2": 39.8}, "ground_state": {"method": "r²SCAN", "program": "dft", "energy_above_hull_meV_per_atom": 85, "magnetic_order": "none"}, "notes_on_the_results": {"notes": ["The plasma frequency is 1.70 eV in the ab plane and 1.94 along c, with a root mean square of 1.79. On their own k-mesh, these sums have 0.53 states per eV and atom at the Fermi level.", "The resistivity times λ is 39.8 × 10⁻¹⁶ Ω m² in the ab plane and 38.6 along c, with a harmonic mean of 39.4."]}, "run_times": {"this_property": ["r²SCAN single point with band energies, 7 runs (14 atoms, 192 k-points): from 19 s (bands at 36 k-points) to 1.8 min (bands at 320 k-points) on 16 vCPUs, summing to 6.8 min.", "BoltzTraP2, band interpolation and Boltzmann transport, 4 runs (14 atoms, 9 bands): from 3 s (36 irreducible k-points) to 4 s (434 irreducible k-points) on 4 vCPUs (AMD EPYC), summing to 13 s.", "Together these used 1.8 vCPU-hours."]}}